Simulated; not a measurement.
{"step": "Me-amd* + NH3* → HMe-amd* + NH2*", "abbreviations": {"HMe-amd": "N,N'-dimethylacetamidine, C4H10N2", "Me-amd": "N,N'-dimethylacetamidinate, C4H9N2"}, "face": "Ni(111)", "about": "Part of a network of reactions for the thermal atomic layer deposition of Ni on itself. The slab was cut from the crystal at rev-vdW-DF2's lattice (a = 3.497 Å), and is 6.1 Å thick, with its lowest 50% of atoms held. It's a magnet in rev-vdW-DF2, with up to 0.7 μB on an atom, and the learned potentials that proposed its structures take no spin. In rev-vdW-DF2's tests of this slab with Cl, CO and an adatom, a finer k-mesh than the energies' moved an energy of adsorption by up to 0.01 eV (0.8%), a wider cell (where the site was the same) by 0.007 eV (0.4%), and more held layers by 0.01 eV (0.6%), where the percentages are of those energies' mean size. r²SCAN+rVV10 makes the clean slab a stronger magnet than rev-vdW-DF2 does (0.81 μB an atom against 0.65), and can stand apart on it: counted from CH₄ and H₂, it puts a C atom 0.48 eV higher, against at most 0.13 on the pure metals without spin.", "method": "Plane-wave PAW DFT in our DFT code. rev-vdW-DF2 made the structures and vibrations, from starts that learned potentials proposed, and r²SCAN+rVV10, optB88-vdW and RPBE are single points on those structures. optB88-vdW is close kin to rev-vdW-DF2, so their agreement shows little, and RPBE has no dispersion, so it binds large fragments too weakly. A star marks what is adsorbed. Each fragment is alone in its cell on a clean face, where a film that grows is crowded and rough. Energies are electronic, with no zero-point energy unless they say so. The slab is Ni64, with its lowest 32 atoms held, in a cell of 0.85 nm² by 25 Å, with a dipole correction. Its k-mesh is 2×2 shifted for structures and 3×3 shifted for energies, which are extrapolated from a Gaussian smearing of 0.2 eV. Each energy had a search for lower electronic states. rev-vdW-DF2's also tested for a magnet, and the other methods have spin only where it found one. Wavenumbers are with the slab held still, so by the reduced mass the stretch of a bond to one of its atoms is too low, by up to about half where that atom is much the lighter. Reactants and products are each at their lowest found, and apart, from runs that aren't among those timed here. Atoms count as bonded within 1.22 times the sum of their covalent radii plus 0.1 Å, and hollows of different stacking aren't told apart.", "search": "The learned potential PET-MAD began 18 scans and 40 guesses with the bonds half made, and refined the lowest, which it also tried at 24 other places. Another learned potential climbed from 32 copies of the lowest tops. DFT tried 3 of the lowest paths, and a lower one may exist. Moves between sites and conformers are taken to be faster than the step. One calculator jumped between all these structures, which is the likely cause of any warning on its trajectory's energy.", "known_errors": ["Against 15 barriers of small molecules on Ru, Rh, Ir and NiAl, derived from measurements (three are those of functionals that match molecular beams, one of them RPBE), the mean absolute error was 0.41 eV (46% of the mean size) in rev-vdW-DF2, 0.50 (55%) in r²SCAN+rVV10, 0.35 (39%) in optB88-vdW and 0.16 (18%) in RPBE. On average rev-vdW-DF2 put the 7 from the gas 0.56 eV (77%) too low, the 5 splittings on the surface 0.29 eV (31%) too low and the 3 recombinations 0.28 eV (22%) too high. In rev-vdW-DF2, 29 differences between them of over 0.2 eV (0.87 on average) were 58% off, and 86% had the right sign. So rev-vdW-DF2 missed our pass mark (0.2 eV and 25%, with differences under 50% off and 85% right in sign). RPBE met it. Trends between faces are barely tested. No measured case had a halogen, a precursor or a large ligand, or was on Mo or a silicide.", "A random 162 steps were searched again on PET-MAD alone, about three times as hard and from another seed. In rev-vdW-DF2 its top was over 0.1 eV lower (about 14% of a typical barrier) in 24, and that much higher in 11. Only 10 of the lower ones were converged saddles that lead to the products, and those were at most 0.5 eV lower.", "As a test of the program alone, VASP made r²SCAN+rVV10 single points on the same structures for 1099 steps of smaller fragments without spin. Its barriers differed from our DFT code's by a mean 0.004 eV (0.6% of their mean size), and by at most 0.03."], "outcome": "The top is a saddle that was converged on DFT's forces, with a negative curvature along its mode. DFT relaxations from its two sides gave the structures before and after it. Those could stop at 0.05 eV/Å, so either may be a shelf and no true minimum.", "top_above_the_reactants_eV": {"rev-vdW-DF2": 0.81, "r²SCAN+rVV10": 0.98, "optB88-vdW": 0.85, "RPBE": 1.19, "range": "0.38 eV, 40% of their mean size (0.17 eV without RPBE)"}, "reaction_energy_eV": {"rev-vdW-DF2": 0.3, "r²SCAN+rVV10": 0.4, "optB88-vdW": 0.36, "RPBE": 0.68, "range": "0.38 eV, 87% of their mean size (0.10 eV without RPBE)", "signs": "agree"}, "rates": {"about": "By transition-state theory, at kT/h over the highest in free energy of the top and the two sides, with no tunnelling, diffusion or count of equivalent paths. Where two fragments meet, a constant is per site, and is to be multiplied by both coverages. The adsorbate's atoms vibrate harmonically on a rigid slab, with imaginary modes and those under 50 cm⁻¹ raised to that, which understates the entropy of what is loosely bound.", "°C": [200, 300, 400], "forward": {"rev-vdW-DF2_zero_point_change_to_the_top_eV": -0.14, "rev-vdW-DF2_prefactor_over_the_top_at_300_°C_per_s": "3.9e+10", "log10_rate_constant_per_s": {"rev-vdW-DF2": [3.6, 4.8, 5.6], "r²SCAN+rVV10": [1.7, 3.3, 4.3], "optB88-vdW": [3.2, 4.4, 5.3], "RPBE": [-0.5, 1.4, 2.7], "range": [4.1, 3.4, 2.9], "range_without_RPBE": [1.9, 1.5, 1.3]}}, "backward": {"rev-vdW-DF2_zero_point_change_to_the_top_eV": -0.14, "rev-vdW-DF2_prefactor_over_the_top_at_300_°C_per_s": "8.1e+12", "log10_rate_constant_per_s": {"rev-vdW-DF2": [9.0, 9.7, 10.2], "r²SCAN+rVV10": [8.1, 9.0, 9.6], "optB88-vdW": [9.1, 9.8, 10.3], "RPBE": [8.9, 9.7, 10.2], "range": [1.0, 0.8, 0.7], "range_without_RPBE": [1.0, 0.8, 0.7]}}}, "in_rev-vdW-DF2": {"apart": {"Me-amd*": "N to 1 Ni; N to 2 Ni", "NH3*": "N to 1 Ni", "HMe-amd*": "N to 2 Ni; C to 1 Ni; N to 1 Ni", "NH2*": "N to 2 Ni"}, "along_the_path": {"before": {"eV_against_the_top_on_the_structures_mesh": -0.46, "parting_N16–H17_Å": 1.03, "forming_N11–H17_Å": 2.08, "bonded": "N to 2 Ni; C to 1 Ni; N to 1 Ni (×2)"}, "top": {"eV_against_the_top_on_the_structures_mesh": 0.0, "parting_N16–H17_Å": 1.45, "forming_N11–H17_Å": 1.19, "bonded": "N to 2 Ni; C to 1 Ni; N to 1 Ni (×2)"}, "after": {"eV_against_the_top_on_the_structures_mesh": -0.02, "parting_N16–H17_Å": 1.69, "forming_N11–H17_Å": 1.09, "bonded": "N to 2 Ni; C to 1 Ni; N to 1 Ni (×2)"}}, "at_the_top": {"bonds_to_the_slab_Å": {"N5–Ni(s)": [1.93, 1.97], "C6–Ni(s)": [1.97], "N11–Ni(s)": [2.0], "N16–Ni(s)": [1.92]}, "own_bonds_Å": {"C1–N5": 1.48, "N5–C6": 1.45, "C6–C7": 1.52, "C6–N11": 1.44, "N11–C12": 1.47, "N11–H17": 1.19}, "bader_charge_e": -0.63, "bader_charges_e": {"C1": 0.31, "N5": -0.98, "C6": 0.55, "C7": 0.02, "N11": -1.01, "C12": 0.3, "N16": -1.06}, "work_function_eV": {"clean": 5.33, "with_it": 3.79}, "d_band_centre_of_the_bonded_atoms_when_clean_eV": -1.46, "moment_of_the_cell_μB": {"clean": 41.45, "with_it": 40.41}, "largest_move_of_a_slab_atom_Å": 0.17, "wavenumbers_cm-1": "653i 100 115 120 148 163 203 215 243 247 268 302 318 327 346 403 428 500 514 630 677 711 745 794 870 981 1004 1034 1066 1074 1088 1123 1160 1187 1334 1341 1376 1389 1406 1413 1417 1430 1434 1439 1494 1602 2885 2892 2900 2954 2959 2973 2991 3008 3027 3314 3398", "structure_Å": "C1 0.00 0.00 2.73; H2 0.35 0.83 3.37; H3 0.87 -0.57 2.38; H4 -0.63 -0.67 3.33; N5 -0.74 0.53 1.56; C6 -1.82 1.43 1.89; C7 -2.81 0.94 2.93; H8 -3.06 -0.11 2.72; H9 -2.38 1.01 3.95; H10 -3.74 1.52 2.91; N11 -1.36 2.80 2.01; C12 -2.12 3.69 2.89; H13 -1.68 4.69 2.83; H14 -2.09 3.34 3.94; H15 -3.18 3.77 2.57; N16 1.19 3.37 2.08; H17 -0.20 2.96 2.17; H18 1.39 4.29 2.50; H19 1.90 2.73 2.45; Ni(s) -1.21 -0.75 0.16; Ni(s) 0.11 1.28 0.01; Ni(s) -2.53 1.36 0.05; Ni(s) -1.28 3.44 0.11; Ni(s) 1.30 3.48 0.16"}}, "run_times": ["a search for a fragment's poses with the learned potential PET-MAD (79 atoms): 631 s on 16 vCPUs (AMD EPYC).", "a search for a step's saddles with the learned potential PET-MAD (83 atoms): 3,579 s on 16 vCPUs (Intel Xeon).", "rev-vdW-DF2 search for a saddle and its ends in our DFT code, with the learned potential PET-MAD choosing the steps, 2 runs (83 atoms): 659 to 1,096 s each on 16 vCPUs (AMD EPYC, Intel Xeon).", "rev-vdW-DF2 relaxation of a slab in our DFT code (64 atoms): 78 s on 16 vCPUs (AMD EPYC).", "rev-vdW-DF2 single point on a slab in our DFT code, with a search for lower electronic states, 3 runs (64 to 83 atoms): 123 to 263 s each on 16 vCPUs (AMD EPYC).", "r²SCAN+rVV10 single point on a slab in our DFT code, with a search for lower electronic states, 2 runs (64 to 83 atoms): 859 to 1,341 s each on 16 vCPUs (AMD EPYC, Intel Xeon).", "optB88-vdW single point on a slab in our DFT code, with a search for lower electronic states, 2 runs (64 to 83 atoms): 166 to 463 s each on 16 vCPUs (AMD EPYC, Intel Xeon).", "RPBE single point on a slab in our DFT code, with a search for lower electronic states, 2 runs (64 to 83 atoms): 187 to 337 s each on 16 vCPUs (Intel Xeon).", "searches for saddles and their ends with a learned potential, and not DFT (83 atoms): 20 s on one shared H100.", "rev-vdW-DF2 force constants of an adsorbate by finite differences in our DFT code, 4 runs (83 atoms): 703 to 1,304 s each on 16 vCPUs (AMD EPYC, Intel Xeon)."]}